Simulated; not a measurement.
{"formula": "Mn5Si3", "space_group": "I4/mcm", "property": "orbital make-up of the electronic states", "method": {"name": "r²SCAN, with Löwdin's projections of the states", "program": "our DFT code", "known_error": "In our tests on 61 crystals, our DFT code and VASP agreed within 0.05 eV on a centre and 1 point on a share nine times in ten, but another choice of orbitals often changes a share by 10 to 60% of itself, and typically moves a centre by 0.1 eV, or by 0.3 for an early metal's d and 0.7 for a metal's p."}, "notes": ["Our DFT code projects the states on free atoms' orbitals, made orthogonal by Löwdin's method, and our own script averages over energy, so counts and shares are approximate.", "A shell's centre is the mean energy of the middle 80% of its filled states, over all its element's atoms, and its marks are the means around their 10% and 90% points. Its count includes its share of the bonds, so a formally empty shell has one too.", "Energies are from the Fermi level, and states are counted down to −12 eV, or −17 for Si 3p. A shell may have gaps between its marks, so its centre is a mean and needn't be a level. Weight in a distant band can pull a mark far out, and the centre too.", "Densities of states are of both spins, and are converged to about 5%, except beside narrow peaks and in dips. Those at the Fermi level are averaged over about 0.1 eV, so beside a steep edge they take in its tail.", "The rest of the states lies in shells that aren't named, such as most elements' outer s, or in no orbital, as between the atoms. Most metals' empty p shells aren't projected on, so their neighbours' counts and shares take in part of that weight.", "The remaining notes are on the crystal's structure and ground state.", "r²SCAN can give a metal moments that are too large, or that the real one lacks, and can choose the wrong order.", "r²SCAN's large moments on Mn made several metals' volumes over 5% too large in our tests."], "caution": "The crystal's structure or ground state is in some doubt; see the notes after the results.", "values": {"filled_shells": {"Mn 3d": {"electrons_per_atom": 5.8, "centre_eV": -2.59, "lower_mark_eV": -4.7, "upper_mark_eV": -0.7}, "Si 3p": {"electrons_per_atom": 3.2, "centre_eV": -4.08, "lower_mark_eV": -7.4, "upper_mark_eV": -1.2}}, "states_at_the_fermi_level_per_eV_per_atom": 0.5, "mean_states_per_eV_per_atom_in_ranges_from_the_fermi_level": {"−1.5 to 0 eV": 0.74, "−0.3 to 0 eV": 0.57, "0 to 0.3 eV": 0.44, "0 to 1.5 eV": 0.53}, "shares_at_the_fermi_level_percent": {"Mn 3d": 78, "Si 3p": 12, "the rest": 10}, "states_at_the_fermi_level_per_eV_per_atom_of_its_element": {"Mn 3d": 0.63, "Si 3p": 0.16}}, "structure": {"cell": {"a": 6.207, "c": 10.675}, "sites": [["Mn", "4c", 0, 0, 0], ["Mn", "16l", 0.1585, 0.6585, 0.1552], ["Si", "4a", 0, 0, 0.25], ["Si", "8h", 0.3633, 0.8633, 0]], "relaxed_in": "r²SCAN", "starting_structure": "a calculated one from the Open Quantum Materials Database"}, "ground_state": {"method": "r²SCAN", "program": "our DFT code", "energy_above_hull_meV_per_atom": 68, "magnetic_order": "antiferromagnetic"}, "notes_on_the_results": {"notes": ["Within 1.5 eV of the Fermi level the density of states, per eV and atom and averaged over about 0.1 eV, is highest (1.11) at the lower end of that range. Within 1.5 eV of the Fermi level it is lowest (0.33) at +0.60 eV.", "The remaining notes are on the crystal's structure and ground state.", "The crystal lies 68 meV per atom above another structure of this formula, a measured one (COD 9016260) in space group P6_3/mcm.", "Against the structure on which the magnetic orders were first compared, the lowest one's relaxation strains the crystal by up to 2.3%."]}, "run_times": {"this_property": ["Our DFT code, r²SCAN single point with density of states (32 atoms, 144 k-points, 726-point k-mesh for the density of states, spin-polarised): 73 s on 16 vCPUs (AMD EPYC)."]}}